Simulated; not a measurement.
{"formula": "IrAs3", "space_group": "Im-3", "property": "quasiparticle band gap", "method": {"name": "G₀W₀ from r²SCAN with the DFT code's correction for the incomplete basis, without phonons or spin–orbit coupling, but for the values that name the coupling", "program": "The DFT code, with the basis correction from", "known_error": "In our tests on 13 compounds of Ru, Pd, Os, Ir or Pt, G₀W₀ from r²SCAN with the basis correction and the self-energy's diagonal alone missed 8 measured band gaps by 0.1 eV on average (by 13% in the median) and by 0.3 at worst, and was too wide in 5 and too narrow in 3. It lay from 0.12 eV below to 0.54 eV above the 5 measured optical gaps, which excitons can lower, and differed from them by 10% in the median. Spin–orbit coupling was included in those tests."}, "notes": ["For the gap with spin–orbit coupling, each band edge is moved as the coupling moves it in r²SCAN."], "structure": {"cell": {"a": 8.514}, "sites": [["Ir", "8c", 0.25, 0.25, 0.25], ["As", "24g", 0, 0.1451, 0.3479]], "relaxed_in": "r²SCAN", "starting_structure": "a measured one from the Crystallography Open Database"}, "values": {"band_gap_eV": 0.65, "gap_type": "direct, or nearly so", "valence_top_at": "Γ", "conduction_bottom_at": "Γ", "least_direct_gap_eV": 0.65, "numerical_error_eV": 0.25, "quasiparticle_weight_at_valence_top": 0.77, "quasiparticle_weight_at_conduction_bottom": 0.75, "gap_between_the_same_states_in_r²SCAN_eV": 0.39, "gap_between_the_same_states_with_bare_exchange_eV": 4.7, "band_gap_with_spin_orbit_eV": 0.68, "least_direct_gap_with_spin_orbit_eV": 0.68}, "ground_state": {"method": "r²SCAN", "program": "dft", "energy_above_hull_meV_per_atom": 0, "band_gap_eV": 0.39, "band_gap_with_spin_orbit_eV": 0.42, "magnetic_order": "none"}, "notes_on_the_results": {"notes": ["Other k-points, in another valley or along a flat band, lie so near an edge in energy that whether the gap is direct is too close to tell. Taken at face value, the conduction band is 0.01 eV higher at P than at Γ.", "On 64 k-points, with the screening and the empty bands cut off at 100 eV, G₀W₀'s gap is an unconverged 1.00 eV between the final edge states. Extrapolating the mesh, from 27 and 64 points, changes that by +0.04 eV. The DFT code's own correction for the incomplete basis, taken from two further runs on that finer mesh, one without it and one with it and with the program's own choice of bands and screening cutoff, changes it by −0.40 eV. The numerical error is about ±0.25 eV, mostly from the basis. The basis's share of that error isn't measured for this crystal, but is taken as 40% of the correction, and at least 0.25 eV.", "The compact d levels of Ir converge very slowly with the basis in GW, so where they form a band edge, the gap rests on the DFT code's correction for that basis, and may be off by a few tenths of an eV. Its accuracy isn't established for Ir, where the error may be larger.", "With the coupling, r²SCAN's least direct gap is 0.42 eV. Its bands are taken not to be inverted, since the states on the gap's two sides don't exchange their weights on the elements.", "As is usual, this G₀W₀ takes only the self-energy's diagonal, and linearises the quasiparticle equation. The weights Z are from the runs without the basis correction.", "The DFT code gives the quasiparticle levels and their correction for the basis, and our own scripts extrapolate them in k-points and interpolate them onto a denser mesh of k-points."]}, "run_times": {"this_property": ["G₀W₀@r²SCAN quasiparticle energies with their ground state (16 atoms, 3×3×3 k-mesh, 825 bands, 100 eV screening cutoff): 14 s on 16 vCPUs (AMD EPYC).", "G₀W₀@r²SCAN quasiparticle energies with their ground state (16 atoms, 4×4×4 k-mesh, 825 bands, 100 eV screening cutoff): 19 s on 60 vCPUs (Intel Xeon).", "r²SCAN single point with band energies, 2 runs (16 atoms): 12 s (4×4×4 k-mesh, bands at 8 k-points) and 14 s (5×5×5 k-mesh, bands at 3 k-points) on 4 vCPUs (AMD EPYC).", "G₀W₀@r²SCAN quasiparticle energies without the basis correction, with their ground state (16 atoms, 4×4×4 k-mesh, 825 bands, 100 eV screening cutoff): 86 s on 4 vCPUs (Intel Xeon).", "G₀W₀@r²SCAN quasiparticle energies with the basis correction, with their ground state (16 atoms, 4×4×4 k-mesh, 558 bands, 100 eV screening cutoff): 89 s on 4 vCPUs (Intel Xeon).", "r²SCAN+SOC single point with band energies, 2 runs (16 atoms, 4×4×4 k-mesh): 16 s (bands at 8 k-points) and 18 s (with a search for the band edges over many further k-points) on 16 vCPUs (AMD EPYC).", "Together these used 45 vCPU-minutes."]}}